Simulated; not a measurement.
{"formula": "NiP4O11", "space_group": "P2_1/c", "property": "band gap", "method": {"name": "HSE06, without phonons or spin–orbit coupling", "program": "dft", "known_error": "In our tests on 44 magnetic insulators of 3d metals, HSE06 missed the measured gap, mostly an edge of absorption, by 0.7 eV on average, and was usually too wide."}, "notes": ["Excitations within a partly filled d shell can absorb light far below this gap.", "Coordinates of k are in the reciprocal axes of the conventional cell.", "The remaining notes are on the crystal's structure and ground state.", "r²SCAN+U can choose the wrong magnetic order, or give one to a crystal that really has none."], "caution": "The crystal's structure or ground state is in some doubt; see the notes after the results.", "values": {"band_gap_eV": 6.16, "gap_type": "direct", "valence_top_at": "Γ", "conduction_bottom_at": "Γ", "least_direct_gap_eV": 6.16, "sizes_of_the_largest_moments_within_atomic_spheres_μB": {"Ni": 1.76}}, "structure": {"cell": {"a": 9.407, "b": 8.044, "c": 13.187, "beta": 123.54}, "sites": [["Ni", "4e", 0.2473, 0.0147, 0.2806], ["P", "4e", 0.1367, 0.1131, 0.8251], ["P", "4e", 0.3153, 0.6123, 0.2552], ["P", "4e", 0.3307, 0.6256, 0.0428], ["P", "4e", 0.3307, 0.5003, 0.5729], ["O", "4e", 0.0113, 0.5799, 0.6675], ["O", "4e", 0.1504, 0.242, 0.264], ["O", "4e", 0.1702, 0.5533, 0.2693], ["O", "4e", 0.2274, 0.5412, 0.9244], ["O", "4e", 0.2465, 0.071, 0.1281], ["O", "4e", 0.2515, 0.568, 0.1209], ["O", "4e", 0.2751, 0.6793, 0.5205], ["O", "4e", 0.3075, 0.1045, 0.9643], ["O", "4e", 0.3655, 0.7135, 0.7897], ["O", "4e", 0.4675, 0.0134, 0.8374], ["O", "4e", 0.4822, 0.118, 0.3797]], "relaxed_in": "r²SCAN+U (U = 2.4 eV on Ni)", "starting_structure": "a measured one from the Crystallography Open Database"}, "ground_state": {"method": "r²SCAN+U", "program": "dft", "energy_above_hull_meV_per_atom": 0, "band_gap_eV": 5.06, "magnetic_order": "ferromagnetic", "kind_of_order_is_decided_in_this_method": false}, "notes_on_the_results": {"notes": ["Both edges belong to the minority spin.", "The conduction bands are as low at the zone-boundary point k = (0.5, 0, 0), to within 0.01 eV.", "The remaining notes are on the crystal's structure and ground state.", "The magnetic order is undecided, since the lowest states are too close to rank with confidence."]}, "run_times": {"this_property": ["HSE06 single point with band energies (64 atoms, 8 k-points, bands at 5 k-points, spin-polarised): 2.7 min on 32 vCPUs (AMD EPYC)."]}}